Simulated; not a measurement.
{"formula": "Li3Ce2HfS6", "space_group": "C2/m", "property": "relaxed structure and formation energy", "method": {"name": "r²SCAN", "program": "dft", "known_error": "On compounds other than oxides and halides in our tests, it missed measured formation enthalpies by 0.06 eV per atom and volumes by 1.6% on average. Its competing phases and elements may have used any of our builds. Put on one zero, their energies agreed within 0.13 meV per atom in nine of ten, but about one magnetic run in fifty ended in another state."}, "notes": ["A learned potential took the relaxation's first steps, and DFT finished it. No distortion of lower symmetry was looked for, except any that an order of spins or orbitals brings, so the crystal may be unstable against one.", "The values with spin–orbit coupling rest on a further run, with no atom moved and the spins started along c. All the others leave it out.", "The hull is built from a list of measured and predicted phases of these elements, in the same method. Most of those were relaxed by a learned potential and then loosely by DFT, which in a few left the potential's cell as it was.", "In our tests the cohesive energies of 22 transition metals missed by 0.4 eV per atom on average, and a compound carries its elements' errors in proportion.", "The states at the Fermi level are averaged over about 0.1 eV.", "A label such as Li1 counts that element's sites, in the structure's order.", "The formation energy is relative to bcc Li, fcc Ce, hcp Hf and orthorhombic S₈.", "Our list of phases has no other structure of this formula, so none was compared.", "r²SCAN leaves the 4f electron of trivalent Ce at the Fermi level, which can make an insulator a metal. A partly filled 4f shell has several states in r²SCAN, and a calculation can end in one that is up to 0.1 eV per atom above the lowest.", "r²SCAN can give a metal moments that are too large, or that the real one lacks, and can choose the wrong order.", "The moment on Ce is the spin alone, without the orbital moment, which opposes the spin and is usually larger."], "structure": {"cell": {"a": 6.798, "b": 11.946, "c": 6.539, "beta": 109.15}, "sites": [["Li", "2a", 0, 0, 0], ["Li", "4g", 0, 0.3593, 0], ["Ce", "4h", 0, 0.1695, 0.5], ["Hf", "2d", 0, 0.5, 0.5], ["S", "4i", 0.2688, 0, 0.7454], ["S", "8j", 0.2321, 0.3495, 0.7537]], "relaxed_in": "r²SCAN", "before_relaxation": {"source": "a calculated one from the Alexandria database", "space_group": "C2/m", "cell": {"a": 6.739, "b": 11.763, "c": 6.561, "beta": 109.39}, "sites": [["Li", "2a", 0, 0, 0], ["Li", "4g", 0, 0.3509, 0], ["Ce", "4h", 0, 0.1689, 0.5], ["Hf", "2d", 0, 0.5, 0.5], ["S", "4i", 0.2685, 0, 0.7472], ["S", "8j", 0.2367, 0.3468, 0.7549]]}}, "values": {"formation_energy_eV_per_atom": -1.904, "energy_above_hull_meV_per_atom": 65, "cohesive_energy_eV_per_atom": 4.97, "band_gap_eV": 0.0, "states_at_fermi_level_per_eV_per_atom": 0.38, "unenhanced_sommerfeld_coefficient_mJ_per_K2_per_mol_of_atoms": 0.89, "density_g_per_cm3": 4.45, "volume_Å3_per_atom": 20.9, "magnetic_order": "antiferromagnetic", "kind_of_order_is_decided_in_this_method": true, "net_moment_μB_per_formula_unit": 0.0, "formation_energy_with_spin_orbit_eV_per_atom": -1.902, "band_gap_with_spin_orbit_eV": 0.0, "states_at_fermi_level_with_spin_orbit_per_eV_per_atom": 0.38, "dimensions_of_bonding": 3, "is_polar": false, "nearest_neighbours_Å": {"Li–S": 2.52, "Hf–S": 2.59, "Ce–S": 2.84}, "neighbours": {"Li1": "6 S (4 at 2.69 and 2 at 2.85 Å) [LiS₆ octahedron, angles 84 to 96°]", "Li2": "6 S (2 at 2.52, 2 at 2.60 and 2 at 3.19 Å) [LiS₆ octahedron, uneven bonds, angles 77 to 96°]", "Ce": "6 S (2 at 2.84 and 4 at 2.85 Å) [CeS₆ octahedron, angles 82 to 94°]", "Hf": "6 S (2 at 2.59 and 4 at 2.60 Å) [HfS₆ octahedron]", "S1": "3 Li (2 at 2.52 and 1 at 2.85 Å), 1 Hf at 2.59 Å and 2 Ce at 2.84 Å", "S2": "1 Hf at 2.60 Å, 3 Li (1 at 2.60, 1 at 2.69 and 1 at 3.19 Å) and 2 Ce at 2.85 Å"}, "shortest_distances_of_other_pairs_Å": {"Li–Li": 3.36, "Li–Hf": 3.68, "Li–Ce": 3.85, "Ce–Ce": 3.91, "Ce–Hf": 3.95}, "lowest_mixture_of_other_formulas": [{"formula": "LiCeS2", "space_group": "Pnma", "share_of_atoms": 0.667, "formation_energy_eV_per_atom": -2.09, "structure_is_by_analogy": true}, {"formula": "Li2HfS3", "space_group": "C2/m", "share_of_atoms": 0.25, "formation_energy_eV_per_atom": -1.739, "structure_is_from": "Alexandria"}, {"formula": "HfS", "space_group": "P-6m2", "share_of_atoms": 0.083, "formation_energy_eV_per_atom": -1.689, "structure_is_from": "the Materials Project"}], "energy_above_that_mixture_meV_per_atom": 65}, "notes_on_the_results": {"notes": ["Through its 6 S, each Li shares edges with 6 Li, 4 Ce and 2 Hf, and corners with 4 Ce and 2 Hf. Through its 6 S, Ce shares edges with 6 Li, 3 Ce and 3 Hf, and corners with 6 Li. Through its 6 S, Hf shares edges with 6 Li and 6 Ce, and corners with 6 Li."]}, "run_times": {"relaxation_and_ground_state": ["The learned potential PET-MAD, first guess at the structure, which DFT may not use (12 atoms): 11 s on 4 vCPUs (AMD EPYC).", "r²SCAN single point (12 atoms, 36 k-points, spin-polarised): 1.9 min on 4 vCPUs (Intel Xeon).", "r²SCAN single point, 15 runs (spin-polarised): from 38 s (24 atoms, 80 k-points, light settings) to 4.2 min (48 atoms, 48 k-points, light settings) on 16 vCPUs, summing to 25 min.", "r²SCAN relaxation (12 atoms, 180 k-points, spin-polarised, 9 steps): 6.8 min on 16 vCPUs (Intel Xeon).", "r²SCAN single point (12 atoms, 135 k-points, light settings): 36 s on 4 vCPUs (Intel Xeon).", "r²SCAN single point, 5 runs (24 atoms, spin-polarised): from 30 s to 67 s (both of those: 90 k-points, light settings) on 16 vCPUs, summing to 4.2 min.", "r²SCAN relaxation (24 atoms, 196 k-points, spin-polarised, 5 steps): 91 s on 16 vCPUs (AMD EPYC).", "r²SCAN single point with band energies (24 atoms, 196 k-points, bands at 272 k-points, spin-polarised): 4.1 min on 16 vCPUs (Intel Xeon).", "r²SCAN single point with density of states (24 atoms, 50 k-points, 400-point k-mesh for the density of states, spin-polarised): 2.2 min on 16 vCPUs (Intel Xeon).", "r²SCAN+SOC single point with density of states (24 atoms, 50 k-points, 400-point k-mesh for the density of states): 6.9 min on 16 vCPUs (Intel Xeon).", "Together these used 14 vCPU-hours."]}}